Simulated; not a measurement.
{"formula": "Ag2GeS3", "space_group": "Cmc2_1", "property": "relaxed structure and ground state", "method": {"name": "rev-vdW-DF2", "program": "VASP 6.6.1", "in_general": "The crystal is relaxed with density functional theory in VASP, a plane-wave PAW code, using rev-vdW-DF2, a nonlocal van der Waals functional, with spin. DFT starts from a learned potential's guess (PET-MAD or PET-OMat) where that lies near the starting structure, and from the starting structure too where the guess goes far. A few collinear magnetic orders are tried wherever a moment survives, and the relaxation keeps the starting symmetry unless such an order lowers it. All this is at 0 K, for perfectly ordered crystals, without zero-point energy, spin–orbit coupling or a Hubbard U. VASP gives the energies, forces and stresses, and our own optimiser moves the atoms and the cell, with the stress corrected for the finite cutoff."}, "values": {"volume_Å3_per_atom": 22.41, "density_g_per_cm3": 4.75, "formation_energy_eV_per_atom": -0.225, "band_gap_eV": 0.34, "least_direct_gap_eV": 0.53, "magnetic_order": "none"}, "structure": {"cell": {"a": 11.772, "b": 7.016, "c": 6.512}, "sites": [["Ag", "8b", 0.154, 0.1496, 0], ["Ge", "4a", 0, 0.3391, 0.4667], ["S", "4a", 0, 0.3565, 0.8307], ["S", "8b", 0.1588, 0.1921, 0.3836]], "relaxed_in": "rev-vdW-DF2", "starting_structure": "a calculated one from the Materials Project", "before_relaxation": {"space_group": "Cmc2_1", "cell": {"a": 11.824, "b": 7.03, "c": 6.446}, "sites": [["Ag", "8b", 0.1554, 0.1498, 0], ["Ge", "4a", 0, 0.3392, 0.4721], ["S", "4a", 0, 0.3598, 0.8358], ["S", "8b", 0.1563, 0.1938, 0.3896]]}}, "notes_on_the_results": {"notes": ["Relaxed Ag₂GeS₃: space group Cmc2_1, 12 atoms in the primitive cell, 22.41 Å³ per atom, 4.75 g/cm³", "Neighbours: Ag has 4 S at 2.51 to 2.58 Å [AgS₄ tetrahedron, angles 103 to 115°]. Ge has 4 S (2 at 2.20, 1 at 2.31 and 1 at 2.37 Å) [GeS₄ tetrahedron, angles 106 to 116°]. S1 has 2 Ge at 2.31 and 2.37 Å and 2 Ag at 2.57 Å. S2 has 1 Ge at 2.20 Å and 3 Ag (1 at 2.51, 1 at 2.52 and 1 at 2.58 Å). The shortest Ag–Ag distance is 3.63 Å, Ag–Ge 3.78 Å and Ge–Ge 3.96 Å.", "Formation energy: −0.225 eV per atom, from fcc Ag (space group Fm-3m), Ge (space group Fd-3m) and orthorhombic S₈ (space group Fddd).", "Magnetism: no moments survive from a start with parallel spins.", "Band gap (rev-vdW-DF2): 0.34 eV, indirect, from a point near k = (1, 0.2, 0) to Γ. The least direct gap is 0.53 eV, at Γ. Here k is in the reciprocal axes of the conventional cell."]}, "run_times": {"this_calculation": ["VASP, rev-vdW-DF2 single point, 3 runs (12 atoms): from 46 s (3×3×3 k-mesh, spin-polarised, light settings) to 91 s (128 k-points) on 16 vCPUs (AMD EPYC), summing to 3.5 min.", "The learned potential PET-OMat, finite-difference Hessian to precondition DFT's relaxation (12 atoms): 11 s on 4 vCPUs (AMD EPYC).", "VASP, rev-vdW-DF2 relaxation (12 atoms, 36 k-points, 4 steps): 3.8 min on 16 vCPUs (AMD EPYC).", "VASP, rev-vdW-DF2 single point with band energies (12 atoms, 96 k-points, bands at 108 k-points): 4.6 min on 16 vCPUs (Intel Xeon).", "Together these used 3.2 vCPU-hours."]}}